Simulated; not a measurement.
{"case": "Ga in place of Si at the interface of TiSi(010) on Si(110)", "method": "The results below are calculated by density functional theory, and not measured. Each follows the name of its functional. The learned potential PET-MAD relaxed 300 starting structures. From its lowest and displacements of the best, r²SCAN in our DFT code (PAW, 500 eV, Gaussian smearing of 0.1 eV) relaxed 25 to 0.02 eV/Å on a shifted 3×3 k-mesh, and gave the listed sites' values on 6×5. The slab has a dipole correction. Its two ends are held, at the distance that PET-MAD's relaxation or else the clean cell gave, unless r²SCAN's stress across it was over 0.3 GPa and so reset that. HSE06, also in our DFT code, ran on the whole cell at r²SCAN's structures. Its value is its difference from r²SCAN on 4×3, added to r²SCAN's. Taking that on 3×3 instead moves the energies and shifts that are given by up to 0.02 eV. For 4 of HSE06's sites our DFT code warned that a state with a gap or unpaired electrons might lie lower, which wasn't pursued. Band edges are the bulk crystal's in the same functional, placed in the cell by the potential at its atoms. For the lower density, only each region's lowest site, and any undistorted rival of a distorted one, were relaxed again by r²SCAN in a wider cell, with spin where they had it and values on 3×3. The meshes leave a change of under about 0.03 eV between the densities unresolved. A site has spin only where a moment is given. Nothing has spin–orbit coupling.", "check_against_measurements": "This method failed its check against measurements: r²SCAN missed 14 segregation and partition energies at silicides and germanides by 0.46 eV (root mean square), against 0.28 eV for guessing zero, though nearly all of those rest on one study each and about half weren't at equilibrium. Its shifts at the lowest site missed 22 measured changes in the effective barrier, mostly at unknown densities of dopant, by 0.26 eV, against 0.29 eV for guessing no change, and had the right sign for only 11 of the 15 that were 0.1 eV or more. No measurement tested the segregation energy from the semiconductor's interior, which site is lowest, the barriers themselves, or any value in HSE06 or at the lower density.", "numerical_checks": "In 24 cases at contacts, r²SCAN single points in VASP came within 0.08 eV of our DFT code's for one segregation energy each and any shift, and a finer k-mesh moved those by up to 0.04 eV. A longer search found no lower site for that energy but for a form of Se in Si that only a dense sheet can take. A slab thinner by a fifth moved four dopants' energies at one contact by up to 0.07 eV from the semiconductor's interior and 0.13 eV from the metal's.", "limits": "This is one ordered interface at 0 K, with one dopant atom in each cell. It has no steps, dislocations, vacancies, clusters or second phases, which can dominate a real sample, and nothing tests whether so much of the dopant would dissolve.", "interface": "Calculated figures here are r²SCAN's, unless another method is named. TiSi (FeB type, space group Pnma, with a = 6.51, b = 3.63 and c = 4.99 Å before straining) is laid with its (010) face on Si(110), and its [1 0 −1] direction along the semiconductor's [0 0 1]. The semiconductor has r²SCAN's own lattice, and the contact is strained to fit it, by −0.2% along that direction and −2.8% across it, with a shear strain of 3.8%. That leaves it under a mean compression of 5.2 GPa, which a relaxed film lacks. That stress raises a dopant's energy inside the contact by about 0.16 eV for each 5 Å³ that it adds, and does the opposite for one that shrinks the crystal. This orientation was picked because it fits a small cell, and needn't be the one in which a real film grows. The Si ends in a plane of 6 Si. The next plane has 2 Si, and the one over it 4 Ti and 4 Si. At the interface, 2 Si lie off the contact's own sites, and are counted with it. The bonds from the semiconductor to the contact, up to 1.2 times the sum of the covalent radii, are 7 Si–Ti of 2.59 to 3.10 Å and 6 Si–Si of 2.33 to 2.62 Å. The slab has 29 Å of the semiconductor under 16 Å of the contact. The contact's far face is held on the strained crystal's sites, and is bare. The clean slab is calculated without spin, though r²SCAN would give that face moments of up to 0.3 μB an atom. Hydrogen closes every bond of the semiconductor's far face. The learned potential PET-MAD searched over where each crystal ends and how the two lie, with single atoms of Ti and Si added or removed, and r²SCAN relaxed 10 of its lowest structures. The lowest of those was taken. Short anneals with that potential then found no lower arrangement of the same atoms. The search may have missed a lower structure, and kept only abrupt ones, so any mixing or further reaction of the two crystals is left out. The structure wasn't compared with a measured one.", "definitions": "The segregation energy is that of the cell with Ga on the lowest site found at the interface, less that with it on the lowest found in one side's interior, both in place of Si. It is negative where the dopant prefers the interface, which reaches from about 4.8 Å under the boundary to 4.4 Å over it. The boundary is the height at which Si, below, meets TiSi. The energies in sites count from that lowest site at the interface. Every cell is neutral and has one dopant, so in an interior too the dopants form a sheet. Its carriers can pass to the other side, 1 to 2 nm away, so that reference isn't a bulk crystal's at a set Fermi level. The shift is the doped cell's barrier for electrons less the clean cell's, from the electrostatic potential at the deep atoms of each side, so that it includes any band bending in the first 1 to 2 nm. The barrier for holes changes by as much the other way. A barrier lies between the Fermi level and a band edge of bulk Si, and is negative where the Fermi level is in that band. Ga was also tried in place of Ti or as an interstitial, with DFT only where the potential put that near the lowest. Sites that replace different atoms are compared at the chemical potentials that the crystals Si and TiSi set.", "warnings": ["Some of these results are doubtful; see the notes after them."], "dopant_density_in_1e14_per_cm2": 1.59, "segregation_energy_eV": {"from the interior of Si": {"r2SCAN": -1.21, "HSE06": -1.46}, "from the interior of TiSi": {"r2SCAN": -1.09, "HSE06": -1.19}}, "electron_barrier_shift_eV": {"r2SCAN": 0.11, "HSE06": 0.13}, "lowest_site_at_the_interface": {"relaxed_in": "r2SCAN", "place": "the first atomic layer of Si", "sort": "in place of Si", "height_over_the_boundary_A": -0.7, "neighbours": "4 Si at 2.39 to 2.59 Å and 1 Ti at 2.65 Å", "replaces_atom": 86}, "partition_energy_eV": {"inside TiSi less inside Si": {"r2SCAN": -0.12, "HSE06": -0.26}}, "barriers_eV": {"r2SCAN": {"clean": {"for electrons": 0.29, "for holes": 0.49}, "doped": {"for electrons": 0.4, "for holes": 0.38}}, "HSE06": {"clean": {"for electrons": 0.42, "for holes": 0.73}, "doped": {"for electrons": 0.55, "for holes": 0.6}}}, "at_a_lower_density_in_r2SCAN": {"dopant_density_in_1e14_per_cm2": 0.8, "segregation_energy_eV": {"from the interior of Si": -1.17, "from the interior of TiSi": -1.1}, "electron_barrier_shift_eV": 0.05, "neighbours_at_the_interface": "4 Si at 2.39 to 2.59 Å and 1 Ti at 2.64 Å"}, "sites": [{"relaxed_in": "r2SCAN", "place": "the interior of Si", "sort": "in place of Si", "height_over_the_boundary_A": -16.1, "neighbours": "4 Si at 2.38 to 2.41 Å", "replaces_atom": 45, "counts_as_the_interface": false, "energy_eV": {"r2SCAN": 1.21, "HSE06": 1.46}, "raises_the_upper_ends_levels_against_the_lowers_by_eV": {"r2SCAN": -0.58}}, {"relaxed_in": "r2SCAN", "place": "the fifth atomic layer of Si", "sort": "in place of Si", "height_over_the_boundary_A": -8.4, "neighbours": "4 Si at 2.38 to 2.40 Å", "replaces_atom": 53, "counts_as_the_interface": false, "energy_eV": {"r2SCAN": 1.09}, "raises_the_upper_ends_levels_against_the_lowers_by_eV": {"r2SCAN": -0.53}}, {"relaxed_in": "r2SCAN", "place": "the third atomic layer of Si", "sort": "in place of Si", "height_over_the_boundary_A": -4.5, "neighbours": "4 Si at 2.38 to 2.42 Å", "replaces_atom": 81, "counts_as_the_interface": true, "energy_eV": {"r2SCAN": 0.86, "HSE06": 0.99}, "electron_barrier_shift_eV": {"r2SCAN": 0.51, "HSE06": 0.7}}, {"relaxed_in": "r2SCAN", "place": "the first atomic layer of Si", "sort": "in place of Si", "height_over_the_boundary_A": -0.8, "neighbours": "5 Si at 2.39 to 2.60 Å and 1 Ti at 2.81 Å", "replaces_atom": 101, "counts_as_the_interface": true, "energy_eV": {"r2SCAN": 0.3}, "electron_barrier_shift_eV": {"r2SCAN": 0.06}}, {"relaxed_in": "r2SCAN", "place": "the first atomic layer of Si", "sort": "in place of Si", "height_over_the_boundary_A": -0.7, "neighbours": "4 Si at 2.39 to 2.59 Å and 1 Ti at 2.65 Å", "replaces_atom": 86, "counts_as_the_interface": true, "energy_eV": {"r2SCAN": 0.0, "HSE06": 0.0}, "electron_barrier_shift_eV": {"r2SCAN": 0.11, "HSE06": 0.13}}, {"relaxed_in": "r2SCAN", "place": "the first atomic layer of Si", "sort": "in place of Si", "height_over_the_boundary_A": -0.7, "neighbours": "4 Si at 2.40 to 2.62 Å and 1 Ti at 2.80 Å", "replaces_atom": 102, "counts_as_the_interface": true, "energy_eV": {"r2SCAN": 0.29}, "electron_barrier_shift_eV": {"r2SCAN": 0.08}}, {"relaxed_in": "r2SCAN", "place": "the first atomic layer of Si", "sort": "in place of Si", "height_over_the_boundary_A": -0.4, "neighbours": "3 Si at 2.44 to 2.73 Å and 2 Ti at 2.86 to 2.95 Å", "replaces_atom": 85, "largest_move_of_another_atom_A": 0.8, "counts_as_the_interface": true, "energy_eV": {"r2SCAN": 0.39}, "electron_barrier_shift_eV": {"r2SCAN": 0.13}}, {"relaxed_in": "r2SCAN", "place": "the interior of TiSi", "sort": "in place of Si", "height_over_the_boundary_A": 7.1, "neighbours": "2 Si at 2.41 to 2.42 Å and 7 Ti at 2.50 to 2.76 Å", "replaces_atom": 134, "counts_as_the_interface": false, "energy_eV": {"r2SCAN": 1.09, "HSE06": 1.19}}], "change_in_an_electrons_potential_energy": {"about": "In r²SCAN, with the dopant on that lowest site: the median over the other atoms in slices of 4 Å, against the deep atoms of Si.", "height_over_the_boundary_A": [-30, -27, -23, -18, -13, -9, -6, -2, 2, 6, 10, 14, 16], "eV": [0.0, 0.0, 0.0, 0.0, 0.0, 0.0, 0.0, -0.05, -0.1, -0.11, -0.11, -0.11, -0.11]}, "structures": {"about": "Cartesian positions in Å, both relaxed in r²SCAN. The doped one has the lowest site at the interface, and began from PET-MAD's relaxed structure. Atoms count from 1.", "cell": [[3.8496, 5.4442, 0.0], [-7.6993, 5.4442, 0.0], [0.0, 0.0, 60.0668]], "boundary_z": 37.27, "held_atoms": [1, 2, 3, 4, 13, 14, 15, 16, 25, 26, 27, 28, 37, 38, 39, 40, 41, 42, 149, 150, 151, 152, 153, 154, 155, 156, 169, 170, 171, 172, 173, 174, 175, 176], "clean": ["Si -3.870 5.435 7.718", "Si -1.946 6.774 7.718", "Si -1.946 8.147 9.627", "Si -3.870 4.062 9.627", "Si -3.870 5.424 11.549", "Si -1.945 6.785 11.549", "Si -1.944 8.146 13.472", "Si -3.869 4.063 13.472", "Si -3.868 5.424 15.397", "Si -1.943 6.785 15.397", "Si -1.943 8.146 17.322", "Si -3.867 4.063 17.322", "Si 3.829 5.435 7.717", "Si -5.795 6.774 7.717", "Si 1.904 2.703 9.626", "Si -3.870 9.506 9.626", "Si 3.830 5.424 11.548", "Si -5.794 6.785 11.548", "Si 1.905 2.702 13.471", "Si -3.869 9.507 13.471", "Si 3.831 5.424 15.395", "Si -5.793 6.785 15.395", "Si 1.907 2.702 17.319", "Si -3.867 9.507 17.320", "Si -0.021 5.435 7.717", "Si 1.904 6.774 7.717", "Si -1.946 2.703 9.626", "Si -0.021 4.062 9.626", "Si -0.020 5.424 11.549", "Si 1.905 6.785 11.548", "Si -1.944 2.702 13.472", "Si -0.019 4.063 13.472", "Si -0.019 5.424 15.397", "Si 1.906 6.785 15.396", "Si -1.943 2.702 17.321", "Si -0.018 4.063 17.322", "H -3.870 4.567 6.501", "H -1.946 7.642 6.501", "H -3.870 10.011 6.500", "H -5.794 7.641 6.500", "H -0.020 4.567 6.501", "H -1.945 2.198 6.501", "Si -3.867 5.424 19.248", "Si -1.942 6.785 19.248", "Si -1.942 8.145 21.174", "Si -3.866 4.063 21.173", "Si -3.866 5.423 23.099", "Si -1.941 6.785 23.100", "Si -1.941 8.144 25.027", "Si -3.866 4.062 25.026", "Si -3.866 5.420 26.955", "Si -1.942 6.783 26.956", "Si -1.943 8.137 28.888", "Si -3.867 4.055 28.883", "Si 3.833 5.424 19.244", "Si -5.791 6.786 19.243", "Si 1.909 2.703 21.166", "Si -3.866 9.508 21.168", "Si 3.835 5.425 23.091", "Si -5.789 6.786 23.088", "Si 1.911 2.705 25.009", "Si -3.863 9.509 25.014", "Si 3.839 5.428 26.936", "Si -5.786 6.789 26.928", "Si 1.916 2.714 28.841", "Si -3.856 9.514 28.859", "Si -0.017 5.424 19.247", "Si 1.908 6.785 19.245", "Si -1.942 2.702 21.169", "Si -0.017 4.063 21.172", "Si -0.016 5.424 23.098", "Si 1.909 6.785 23.093", "Si -1.941 2.702 25.017", "Si -0.016 4.064 25.024", "Si -0.016 5.424 26.952", "Si 1.911 6.784 26.940", "Si -1.939 2.699 28.863", "Si -0.016 4.065 28.880", "Si -3.873 5.412 30.814", "Si -1.949 6.777 30.822", "Si -1.957 8.107 32.773", "Si -3.889 4.034 32.742", "Si -3.887 5.393 34.677", "Si -1.949 6.738 34.726", "Si -2.080 7.944 36.746", "Si -4.039 3.983 36.582", "Si -3.848 10.880 30.779", "Si -5.777 6.797 30.752", "Si 1.938 2.745 32.643", "Si -3.837 9.536 32.710", "Si 0.026 0.054 34.607", "Si -5.761 6.829 34.536", "Si 2.049 2.935 36.284", "Si -3.714 9.740 36.615", "Si -0.017 5.426 30.813", "Si 1.913 6.780 30.781", "Si -1.945 2.708 32.690", "Si -0.016 4.061 32.741", "Si -0.009 5.392 34.701", "Si 1.890 6.778 34.590", "Si -2.051 2.660 36.531", "Si -0.061 4.017 36.655", "Ti 1.283 3.524 38.951", "Ti -7.450 5.613 38.976", "Si -0.340 5.495 38.693", "Si -1.035 2.499 38.875", "Ti -1.170 4.171 40.784", "Ti 1.240 3.502 42.593", "Ti -7.474 5.580 42.590", "Ti 1.639 6.272 40.656", "Si 0.246 1.966 40.794", "Si -0.033 5.640 42.552", "Si -1.223 2.342 42.585", "Si -4.755 9.577 40.792", "Ti -1.151 4.175 44.399", "Ti 1.645 6.260 44.406", "Si 0.252 1.948 44.417", "Si -4.762 9.583 44.425", "Ti -2.688 6.306 38.860", "Ti -3.601 2.720 38.799", "Si -3.770 8.521 38.936", "Si -5.036 4.799 38.818", "Ti -5.006 6.885 40.763", "Ti -2.602 6.204 42.540", "Ti -3.651 2.860 42.541", "Ti -2.185 8.980 40.799", "Si -3.597 4.656 40.682", "Si -3.902 8.329 42.608", "Si -5.032 5.088 42.573", "Si -0.919 6.832 40.683", "Ti -5.015 6.884 44.422", "Ti -2.191 8.996 44.403", "Si -3.590 4.670 44.398", "Si -0.912 6.859 44.396", "Si -5.215 6.891 38.025", "Si 1.828 6.035 37.887", "Ti 1.243 3.489 46.245", "Ti -7.487 5.585 46.249", "Si -0.045 5.621 46.237", "Si -1.210 2.359 46.239", "Ti -1.163 4.175 48.072", "Ti 1.244 3.483 49.911", "Ti -7.496 5.581 49.913", "Ti 1.651 6.263 48.072", "Si 0.250 1.952 48.071", "Si -0.045 5.618 49.897", "Si -1.207 2.355 49.897", "Si -4.760 9.579 48.072", "Ti -1.162 4.168 51.736", "Ti 1.244 3.487 53.567", "Ti -7.494 5.583 53.567", "Ti 1.649 6.264 51.736", "Si 0.251 1.951 51.736", "Si -0.045 5.616 53.567", "Si -1.208 2.355 53.567", "Si -4.762 9.579 51.736", "Ti -2.606 6.205 46.234", "Ti -3.646 2.857 46.238", "Si -3.887 8.338 46.244", "Si -5.050 5.076 46.240", "Ti -5.014 6.892 48.073", "Ti -2.607 6.204 49.912", "Ti -3.648 2.858 49.912", "Ti -2.193 8.986 48.073", "Si -3.598 4.673 48.069", "Si -3.894 8.339 49.897", "Si -5.054 5.077 49.898", "Si -0.912 6.856 48.069", "Ti -5.011 6.890 51.736", "Ti -2.606 6.209 53.567", "Ti -3.645 2.861 53.567", "Ti -2.201 8.986 51.736", "Si -3.599 4.673 51.736", "Si -3.894 8.338 53.567", "Si -5.058 5.077 53.567", "Si -0.912 6.857 51.736"], "doped": ["Si -3.870 5.435 7.686", "Si -1.946 6.774 7.686", "Si -1.946 8.147 9.595", "Si -3.870 4.062 9.595", "Si -3.870 5.428 11.517", "Si -1.945 6.789 11.519", "Si -1.945 8.154 13.441", "Si -3.869 4.071 13.442", "Si -3.869 5.435 15.366", "Si -1.944 6.797 15.368", "Si -1.944 8.161 17.292", "Si -3.869 4.079 17.292", "Si 3.829 5.435 7.686", "Si -5.795 6.774 7.686", "Si 1.904 2.703 9.594", "Si -3.870 9.506 9.594", "Si 3.829 5.428 11.516", "Si -5.795 6.789 11.518", "Si 1.905 2.710 13.440", "Si -3.869 9.515 13.441", "Si 3.830 5.436 15.364", "Si -5.794 6.797 15.365", "Si 1.905 2.718 17.288", "Si -3.869 9.523 17.291", "Si -0.021 5.435 7.686", "Si 1.904 6.774 7.686", "Si -1.946 2.703 9.595", "Si -0.021 4.062 9.595", "Si -0.020 5.428 11.517", "Si 1.905 6.789 11.518", "Si -1.945 2.709 13.441", "Si -0.020 4.071 13.442", "Si -0.020 5.435 15.366", "Si 1.905 6.797 15.367", "Si -1.944 2.717 17.290", "Si -0.019 4.079 17.293", "H -3.870 4.567 6.470", "H -1.946 7.642 6.470", "H -3.870 10.011 6.469", "H -5.794 7.641 6.469", "H -0.020 4.567 6.470", "H -1.945 2.198 6.469", "Si -3.869 5.443 19.216", "Si -1.944 6.805 19.219", "Si -1.943 8.169 21.144", "Si -3.868 4.087 21.143", "Si -3.868 5.451 23.067", "Si -1.943 6.813 23.073", "Si -1.943 8.175 25.000", "Si -3.867 4.093 24.994", "Si -3.867 5.456 26.919", "Si -1.943 6.819 26.931", "Si -1.944 8.179 28.863", "Si -3.868 4.096 28.845", "Si 3.831 5.444 19.214", "Si -5.793 6.805 19.214", "Si 1.907 2.726 21.136", "Si -3.867 9.531 21.140", "Si 3.833 5.452 23.062", "Si -5.792 6.814 23.060", "Si 1.909 2.736 24.980", "Si -3.865 9.540 24.988", "Si 3.837 5.463 26.909", "Si -5.788 6.824 26.902", "Si 1.914 2.753 28.814", "Si -3.858 9.553 28.835", "Si -0.019 5.443 19.217", "Si 1.906 6.805 19.217", "Si -1.943 2.725 21.141", "Si -0.019 4.087 21.144", "Si -0.019 5.451 23.070", "Si 1.907 6.812 23.067", "Si -1.943 2.732 24.990", "Si -0.018 4.095 24.998", "Si -0.019 5.459 26.925", "Si 1.909 6.819 26.915", "Si -1.941 2.736 28.838", "Si -0.019 4.104 28.856", "Si -3.871 5.456 30.770", "Si -1.950 6.824 30.802", "Si -1.945 8.157 32.759", "Si -3.884 4.089 32.695", "Si -3.893 5.460 34.606", "Si -1.959 6.793 34.720", "Si -2.104 7.915 36.806", "Ga -4.035 4.076 36.549", "Si -3.848 10.921 30.756", "Si -5.778 6.840 30.727", "Si 1.928 2.802 32.611", "Si -3.834 9.576 32.688", "Si 0.033 0.085 34.591", "Si -5.764 6.878 34.490", "Si 2.068 2.944 36.277", "Si -3.705 9.764 36.611", "Si -0.024 5.470 30.787", "Si 1.911 6.820 30.761", "Si -1.948 2.746 32.673", "Si -0.026 4.110 32.716", "Si -0.021 5.429 34.687", "Si 1.888 6.810 34.578", "Si -2.029 2.637 36.554", "Si -0.048 4.020 36.632", "Ti 1.297 3.515 38.943", "Ti -7.450 5.603 38.991", "Si -0.348 5.478 38.675", "Si -1.034 2.485 38.880", "Ti -1.169 4.163 40.782", "Ti 1.240 3.495 42.592", "Ti -7.477 5.570 42.586", "Ti 1.639 6.257 40.646", "Si 0.251 1.962 40.795", "Si -0.032 5.632 42.549", "Si -1.224 2.331 42.583", "Si -4.753 9.562 40.787", "Ti -1.151 4.167 44.397", "Ti 1.647 6.251 44.405", "Si 0.252 1.939 44.415", "Si -4.761 9.575 44.423", "Ti -2.695 6.274 38.878", "Ti -3.612 2.707 38.775", "Si -3.764 8.506 38.915", "Si -5.038 4.785 38.830", "Ti -5.002 6.872 40.741", "Ti -2.599 6.194 42.542", "Ti -3.651 2.849 42.550", "Ti -2.192 8.961 40.801", "Si -3.596 4.635 40.691", "Si -3.904 8.316 42.605", "Si -5.034 5.077 42.569", "Si -0.912 6.820 40.677", "Ti -5.015 6.875 44.415", "Ti -2.192 8.985 44.402", "Si -3.589 4.663 44.397", "Si -0.911 6.848 44.396", "Si -5.247 6.868 38.011", "Si 1.832 6.023 37.882", "Ti 1.243 3.483 46.244", "Ti -7.488 5.578 46.247", "Si -0.044 5.616 46.236", "Si -1.210 2.353 46.238", "Ti -1.163 4.171 48.070", "Ti 1.244 3.481 49.911", "Ti -7.496 5.579 49.912", "Ti 1.651 6.259 48.072", "Si 0.250 1.948 48.070", "Si -0.046 5.616 49.897", "Si -1.206 2.354 49.897", "Si -4.760 9.575 48.071", "Ti -1.162 4.168 51.736", "Ti 1.244 3.487 53.567", "Ti -7.494 5.583 53.567", "Ti 1.649 6.264 51.736", "Si 0.251 1.951 51.736", "Si -0.045 5.616 53.567", "Si -1.208 2.355 53.567", "Si -4.762 9.579 51.736", "Ti -2.605 6.198 46.233", "Ti -3.646 2.851 46.236", "Si -3.888 8.331 46.242", "Si -5.051 5.070 46.238", "Ti -5.015 6.888 48.071", "Ti -2.607 6.201 49.910", "Ti -3.648 2.856 49.911", "Ti -2.193 8.982 48.072", "Si -3.598 4.668 48.068", "Si -3.894 8.337 49.896", "Si -5.054 5.075 49.897", "Si -0.912 6.852 48.068", "Ti -5.011 6.890 51.736", "Ti -2.606 6.209 53.567", "Ti -3.645 2.861 53.567", "Ti -2.201 8.986 51.736", "Si -3.598 4.673 51.736", "Si -3.894 8.338 53.567", "Si -5.058 5.077 53.567", "Si -0.912 6.857 51.736"]}, "notes_on_the_results": {"warnings": ["On some of the other sites r²SCAN's Fermi level reaches a band edge, which limits their shifts.", "In r²SCAN the fit leaves TiSi under a mean pressure of 5.2 GPa, which can move a misfitting dopant's energy there by tenths of an eV from a relaxed film's.", "In r²SCAN a site about halfway to the interior of Si differs from the like site there by −0.13 eV, so that reference depends on its depth or its neighbours."]}, "run_times": ["r²SCAN relaxation in our DFT code, 27 runs (176 atoms): 255 to 495 s each on 16 vCPUs (AMD EPYC).", "search of the dopant's sites with the learned potential PET-MAD (176 atoms): 584 s on 16 vCPUs (Intel Xeon).", "r²SCAN single point in our DFT code, 22 runs (176 atoms): 128 to 1,682 s each on 16 vCPUs (AMD EPYC, Intel Xeon).", "HSE06 single point in our DFT code, 10 runs (176 atoms): 315 to 546 s each on 32 vCPUs (AMD EPYC).", "r²SCAN relaxation in our DFT code, 4 runs (352 atoms): 322 to 465 s each on 32 vCPUs (AMD EPYC).", "r²SCAN single point in our DFT code, 4 runs (352 atoms): 238 to 476 s each on 32 vCPUs (AMD EPYC).", "r²SCAN band edges of a bulk crystal in our DFT code, 2 runs (2 atoms): 5 s each on 16 vCPUs (AMD EPYC).", "HSE06 band edges of a bulk crystal in our DFT code (2 atoms): 7 s on 16 vCPUs (AMD EPYC)."]}